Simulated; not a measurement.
{"formula": "AlRhO2", "space_group": "P6_3/mmc", "property": "Bader charges", "method": {"name": "r²SCAN, with Bader's analysis of the density", "program": "our DFT code", "known_error": "In our tests on over 100 crystals, our DFT code's and VASP's mean charges of an element differed by 0.01 e in the median, and by about 0.3 e at most, in perchlorates, where our DFT code's match a calculation with all the electrons."}, "notes": ["A Bader charge is not an oxidation state: in a salt it's usually smaller, and in an alloy it also counts how the atoms share the space.", "Our own script averages the atoms' charges, and gives any maximum of the density on a bond between two like atoms of a non-metal or metalloid to those atoms.", "Electrons between the atoms, as in an electride, count as an atom's unless the density has a maximum there.", "The remaining notes are on the crystal's structure and ground state.", "Without a U, r²SCAN can turn an insulating oxide or halide with moments into a metal.", "r²SCAN can give a metal moments that are too large, or that the real one lacks, and can choose the wrong order."], "caution": "The crystal's structure or ground state is in some doubt; see the notes after the results.", "structure": {"cell": {"a": 2.775, "c": 12.056}, "sites": [["Al", "2a", 0, 0, 0], ["Rh", "2c", "1/3", "2/3", 0.25], ["O", "4f", "1/3", "2/3", 0.081]], "relaxed_in": "r²SCAN", "starting_structure": "a calculated one from the Alexandria database"}, "values": {"mean_charges_e": {"Al": 2.59, "Rh": 0.49, "O": -1.54}, "mean_basin_volumes_Å3": {"Al": 3.0, "Rh": 15.4, "O": 10.9}}, "ground_state": {"method": "r²SCAN", "program": "our DFT code", "energy_above_hull_meV_per_atom": 95, "magnetic_order": "ferromagnetic", "kind_of_order_is_decided_in_this_method": false}, "notes_on_the_results": {"notes": ["The remaining notes are on the crystal's structure and ground state.", "The magnetic order is undecided, since the lowest states are too close to rank with confidence."]}, "run_times": {"this_property": ["Our DFT code, r²SCAN single point with Bader charges (8 atoms, 1,296 k-points, spin-polarised): 44 s on 4 vCPUs (Intel Xeon)."]}}